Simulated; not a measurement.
{"formula": "Mg5Zn4", "space_group": "P6_3/mcm", "property": "electric field gradients and quadrupole couplings", "method": {"name": "r²SCAN", "program": "dft", "known_error": "In our tests on 74 crystals, 83 quadrupole couplings of various elements lay typically 10% from the measured ones, and within 25% four times in five, though small ones can be far off."}, "notes": ["The gradients are for atoms at rest. Vzz is the tensor's principal value of largest size. A coupling is the size of eQVzz/h, for the isotope's tabulated quadrupole moment Q (Stone, IAEA, INDC(NDS)-0833, 2021). A site's number counts its element's sites in the structure's order."], "caution": "Some of these results are doubtful; see the notes after them.", "values": {"sites": {"Mg1": {"Vzz_1e21_V_per_m2": -0.32, "asymmetry": 0.0, "isotope": "25Mg", "quadrupole_coupling_size_MHz": 1.56, "highest_NQR_line_MHz": 0.468}, "Mg2": {"Vzz_1e21_V_per_m2": 0.46, "asymmetry": 0.53, "isotope": "25Mg", "quadrupole_coupling_size_MHz": 2.21, "highest_NQR_line_MHz": 0.631}, "Zn1": {"Vzz_1e21_V_per_m2": -1.01, "asymmetry": 0.0, "Vzz_axis": "along c (towards a neighbouring Zn)", "isotope": "67Zn", "quadrupole_coupling_size_MHz": 2.96, "highest_NQR_line_MHz": 0.889}, "Zn2": {"Vzz_1e21_V_per_m2": -2.61, "asymmetry": 0.16, "Vzz_axis": "at right angles to c", "isotope": "67Zn", "quadrupole_coupling_size_MHz": 7.7, "highest_NQR_line_MHz": 2.3}}}, "structure": {"cell": {"a": 8.142, "c": 5.726}, "sites": [["Mg", "4d", "1/3", "2/3", 0], ["Mg", "6g", 0.2972, 0, 0.25], ["Zn", "2b", 0, 0, 0], ["Zn", "6g", 0.634, 0, 0.25]], "relaxed_in": "r²SCAN", "starting_structure": "a calculated one from the Alexandria database"}, "ground_state": {"method": "r²SCAN", "program": "dft", "energy_above_hull_meV_per_atom": 85, "magnetic_order": "none"}, "notes_on_the_results": {"notes": ["At Zn2, a coarser mesh of k-points changes the gradient by 6%.", "At Mg1 and Mg2, a coarser mesh of k-points may change the gradient by up to a quarter, or by 0.04 × 10²¹ V/m² where it is small.", "The remaining notes are on the crystal's structure and ground state.", "Another structure of this formula, one from Alexandria in space group C2/m, lies 7 meV per atom below the crystal."]}, "run_times": {"this_property": ["r²SCAN single point with electric field gradients (18 atoms, 704 k-points): 24 s on 16 vCPUs (Intel Xeon).", "r²SCAN single point with electric field gradients (18 atoms, 324 k-points): 23 s on 4 vCPUs (Intel Xeon).", "Together these used 7.9 vCPU-minutes."]}}